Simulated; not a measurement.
{"formula": "Be2SiO4", "space_group": "R-3", "property": "the electronic and static permittivities, Born charges and optical vibrations at Γ", "method": {"name": "the dielectric response, starting from the crystal as relaxed in LDA", "program": "our DFT code", "run_in": "LDA", "as_run": ["Our DFT code calculated the response to a field and the vibrations at Γ by perturbation theory in LDA, for the relaxed crystal."], "by_quantity": ["birefringence: LDA, of the electrons alone, at long wavelengths; in size", "refractive index: LDA, of the electrons alone, at long wavelengths"], "in_general": "Perturbation theory gives the electronic permittivity and, except in most magnets, the Born charges. Where it can't take the ground state's functional, another stands in. Harmonic vibrations give the ions' part. Against measurements, r²SCAN's electronic permittivity was typically 5% off (HSE06's 2%), at worst 31% high or 66% low, and the top frequency 3%. Across 120 crystals, r²SCAN's static permittivity was typically 4% off below 20, and 21% above. Our DFT code gives the electrons' response and force constants. A repeat uses VASP. Our own scripts take slopes where runs give only forces or Berry phases, impose symmetry and sum rules, find the modes, and apply Gonze and Lee's formulas."}, "notes": ["Our DFT code calculated the response to a field and the vibrations at Γ by perturbation theory in LDA, for the relaxed crystal."], "values": {"electronic_permittivity": 2.9, "static_permittivity": 6.0, "refractive_index": 1.702, "birefringence": 0.014, "lowest_optical_vibration_at_Γ_in_cm⁻¹": 155, "highest_vibration_at_Γ_without_the_longitudinal_shift_in_cm⁻¹": 1026, "highest_vibration_at_Γ_with_the_longitudinal_shift_in_cm⁻¹": 1118}, "structure": {"cell": {"a": 12.367, "c": 8.168}, "sites": [["Be", "18f", 0.0161, 0.2101, 0.4156], ["Be", "18f", 0.0183, 0.2123, 0.0844], ["Si", "18f", 0.0167, 0.2122, 0.7499], ["O", "18f", 0.0007, 0.668, 0.5834], ["O", "18f", 0.0876, 0.2092, 0.5836], ["O", "18f", 0.0879, 0.2093, 0.2498], ["O", "18f", 0.0891, 0.2106, 0.9162]], "relaxed_in": "LDA", "starting_structure": "a measured one from the Crystallography Open Database"}, "notes_on_the_results": {"notes": ["Electronic permittivity ε∞, with the ions held: 2.88 in the plane of a and b and 2.93 along c, with a mean of 2.90. Well below the gap and above the vibrations, the mean gives a refractive index of 1.702, and the birefringence is 0.014, with the higher index for a field along c.", "Born charges in e, as means over directions, with their range over an element's sites: Be +1.89 to +1.90, Si +3.22, O −1.76 to −1.74.", "Static permittivity, with the ions free and the cell held: 6.01 in the plane of a and b and 6.11 along c, with a mean of 6.04. Of the 3.15 that the ions add to the mean, 0.51 comes from the vibration at 730 cm⁻¹ (kinetic energy 67% Be and 31% O), 0.39 from that at 406 cm⁻¹ (80% O and 11% Si) and 0.31 from that at 900 cm⁻¹ (69% O and 23% Si). The lowest vibration that adds 0.1 or more is at 332 cm⁻¹ (94% O), and adds 0.18. The polar vibrations' mean frequency, weighted by what each adds and taken over inverse squares, is 595 cm⁻¹.", "Optical vibrations at Γ, without the longitudinal shift, run from 155 to 1026 cm⁻¹, and number 123. The lowest one's kinetic energy is 72% O and 19% Si, and the highest one's 59% O, 28% Si and 13% Be. With the field that a long polar wave brings, the highest frequency in any direction is 1118 cm⁻¹, and that vibration's kinetic energy is 51% O, 25% Be and 24% Si."]}, "run_times": {"this_calculation": ["Our DFT code, LDA DFPT Γ-point phonons, permittivity and Born charges with their ground state (42 atoms, 3×3×3 k-mesh, further k-points of its own for the field's response): 64 s on 16 vCPUs (AMD EPYC)."]}}